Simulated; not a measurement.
{"formula": "InGeWO6", "space_group": "P4_2nm", "property": "piezoelectric response", "method": {"name": "r²SCAN+U (U = 3 eV on W), from the Berry phases and stresses of strained cells, the Born charges and the vibrations at Γ, at 0 K, with those charges from Berry phases, and with the electronic permittivity in HSE06, in its magnetic order", "program": "dft", "known_error": "In our tests of r²SCAN on three crystals like wurtzite, d₃₃ was 2 to 20% from the measured one, and a soft crystal's coefficients, or those whose electrons' and atoms' parts largely cancel, can be much further off; none of those tests was on a magnet."}, "notes": ["The coefficients are the independent ones of one domain, in Voigt's notation, with x along a and y in the plane of a and b. e is for a held strain, and d for a free crystal. Both change sign in the inverted crystal.", "The values leave out spin–orbit coupling.", "The remaining notes are on the crystal's structure and ground state.", "The gap in r²SCAN+U may be too narrow, but a U on Mo or W can also open a gap in a crystal that is really a metal.", "The magnetic orders were compared without spin–orbit coupling, which is strong on W, and can change which is lowest.", "r²SCAN+U can choose the wrong magnetic order, or give one to a crystal that really has none.", "A U can give moments to a compound with one d electron that really has none, as it does the metal SrVO₃, and VO₂, whose ions really pair."], "caution": "Some of these results are doubtful; see the notes after them.", "values": {"largest_longitudinal_e_C_per_m2": 0.42, "largest_longitudinal_d_pC_per_N": 1.7, "largest_shear_d_pC_per_N": 4.4, "size_of_hydrostatic_d_pC_per_N": 0.3, "largest_longitudinal_g_mV_m_per_N": 9.5, "largest_thickness_coupling_k2_percent": 0.3, "largest_shear_thickness_coupling_k2_percent": 0.9, "largest_clamped_film_e31f_C_per_m2": 0.67, "largest_harvesting_figure_GPa": 2.3, "e_C_per_m2": {"e15": 0.48, "e31": 0.03, "e33": -0.42}, "d_pC_per_N": {"d15": 4.4, "d31": 0.5, "d33": -1.3}, "elastic_constants_GPa": {"C11": 314, "C12": 198, "C13": 168, "C33": 449, "C44": 108, "C66": 209}}, "structure": {"cell": {"a": 4.609, "c": 9.372}, "sites": [["In", "2a", 0, 0, 0], ["Ge", "2a", 0, 0, 0.3343], ["W", "2a", 0, 0, 0.6657], ["O", "4c", 0.1799, 0.1799, 0.4962], ["O", "4c", 0.2047, 0.2047, 0.1841], ["O", "4c", 0.2117, 0.2117, 0.825]], "relaxed_in": "r²SCAN+U (U = 3 eV on W)", "starting_structure": "a calculated one from the Alexandria database"}, "ground_state": {"method": "r²SCAN+U", "program": "dft", "energy_above_hull_meV_per_atom": 35, "magnetic_order": "antiferromagnetic"}, "notes_on_the_results": {"notes": ["Those differ slightly, which adds to the error of any difference between the runs, and can by itself fail a check.", "Perturbation theory here doesn't take r²SCAN with spin, so the electronic permittivity, on which k² and g rest in part, is HSE06's. The field's k-mesh was a little too coarse. So HSE06's response is corrected by half of the change that PBEsol+U shows from that mesh to a converged one, since HSE06's electronic permittivity changed by about that share in our tests. Uncorrected, the mean electronic permittivity is 4.79. In our tests HSE06's electronic permittivity was 5% below the measured one in MnO, and 7 to 25% below PBEsol+U's in four oxides.", "The longitudinal e is largest in size along c, at −0.42 C/m². Of that, +0.05 comes from the electrons with the atoms held, and −0.47 from the atoms' shifts, to which the vibration at 397 cm⁻¹ (77% O and 13% Ge, by kinetic energy) gives −0.34.", "A plate's most nearly longitudinal thickness vibration has a coupling k² of up to 0.3%, with the plate's normal along c. Along it, the static permittivity with the cell held is 15.3, and the stiffness against stretching is 449 GPa. A shear thickness vibration's k² is up to 0.9%, with the normal along any direction normal to c. Its motion is along (x, y, z) = (0.00, 0.00, 1.00) if the normal lies along x, with an e of 0.48 C/m² in size and a stiffness at zero field of 108 GPa. The static permittivity along that normal is 25.5.", "In a film that its substrate holds in the plane, the transverse coefficient e₃₁,f, which is the charge on its faces for a stretch in the plane, is up to 0.67 C/m² in size, with the film's normal along any direction 59° from c. With that normal, e₃₁,f is −0.67 C/m² for a stretch along (x, y, z) = (−0.51, 0.00, 0.86) if the normal lies between x and z, against −0.14 for one across that. Of the −0.67, +0.05 comes from the electrons with the atoms held, and −0.72 from the atoms' shifts, to which the vibration at 228 cm⁻¹ (49% O, 38% W and 11% In, by kinetic energy) gives −0.54. The harvesting figure e₃₁,f²/ε is up to 2.3 GPa, with the normal along (x, y, z) = (0.59, 0.59, 0.55), where the film's relative permittivity is 22.5.", "In size, the largest longitudinal d is 1.7 pC/N, along any direction 59° from c. The largest voltage coefficient g of a plate with electrodes on its faces, which is d over the free crystal's permittivity, both along its normal, is 9.5 mV m/N, along c. The largest shear coefficient of any cut is 4.4 pC/N in size, with the field along any direction normal to c, and the shear in a plane that contains the field. The hydrostatic coefficient, which is the polarisation that an equal pressure on all sides gives, is 0.3 pC/N in size. For a field along the polar axis, in whichever sense gives the larger result, the least of the three principal strain coefficients is −0.5 pC/N. That is no further from zero than its error of 0.8 pC/N, so its sign isn't settled.", "For comparison, the crystal was relaxed again and calculated wholly in PBEsol, with a U of 6.2 eV on W. Its volume there is 0.4% larger. Its gap on the k-mesh is then 2.79 eV. That gives a largest longitudinal e of 0.37 C/m² and d of 1.8 pC/N. That relaxation, and any run in PBEsol with phonons or Berry phases, count in this record's times, but not in its values."]}, "run_times": {"this_property": ["r²SCAN+U finite-difference Γ-point phonons with their ground state (18 atoms, 64 k-points, spin-polarised): 4.0 min on 16 vCPUs (AMD EPYC).", "r²SCAN+U single point with Berry-phase polarisation, 24 runs (18 atoms, spin-polarised): from 9 s to 34 s (both of those: 147 k-points) on 16 vCPUs, summing to 7.5 min.", "r²SCAN+U single point with Berry-phase polarisation, 3 runs (18 atoms, 108 k-points, spin-polarised): 35 to 38 s each on 4 vCPUs (AMD EPYC), summing to 1.8 min.", "HSE06 single point (18 atoms, 32 k-points, spin-polarised): 1.9 min on 16 vCPUs (AMD EPYC).", "HSE06 DFPT permittivity and Born charges with their ground state (18 atoms, 32 k-points, spin-polarised): 8.7 min on 32 vCPUs (Intel Xeon).", "PBEsol+U single point, 8 runs (18 atoms, spin-polarised): from 9 s (32 k-points, light settings) to 34 s (192 k-points) on 4 vCPUs, summing to 2.6 min.", "PBEsol+U search for the lowest filling of the orbitals, 3 runs (18 atoms, 16 k-points, spin-polarised, light settings): 10 to 39 s each on 4 vCPUs, summing to 60 s.", "PBEsol+U single point with band energies, 6 runs (18 atoms, 192 k-points, spin-polarised): from 19 s to 44 s (both of those: bands at 53 k-points) on 16 vCPUs, summing to 2.7 min.", "PBEsol+U DFPT permittivity and Born charges with their ground state (18 atoms, 32 k-points, spin-polarised): 51 s on 16 vCPUs (AMD EPYC).", "PBEsol+U DFPT permittivity and Born charges with their ground state (18 atoms, 64 k-points, further k-points of its own for the field's response, spin-polarised): 38 s on 16 vCPUs (AMD EPYC).", "PBEsol+U relaxation (18 atoms, 75 k-points, spin-polarised, 6 steps): 16 s on 16 vCPUs (AMD EPYC).", "PBEsol+U DFPT Γ-point phonons, permittivity and Born charges with their ground state (18 atoms, 64 k-points, further k-points of its own for the field's response, spin-polarised): 77 s on 16 vCPUs (AMD EPYC).", "PBEsol+U single point with Berry-phase polarisation, 3 runs (18 atoms, 108 k-points, spin-polarised): 26 to 27 s each on 4 vCPUs (Intel Xeon), summing to 80 s.", "PBEsol+U single point with Berry-phase polarisation, 2 runs (18 atoms, 108 k-points, spin-polarised): 18 s each on 16 vCPUs (AMD EPYC).", "Together these used 10 vCPU-hours."]}}